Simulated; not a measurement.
{"formula": "Sr2Ir4GeAs3", "space_group": "P-4m2", "property": "relaxed structure and formation energy", "method": {"name": "r²SCAN", "program": "our DFT code", "known_error": "On compounds other than oxides and halides in our tests, it missed measured formation enthalpies by 0.06 eV per atom and volumes by 1.6% on average. Its competing phases and elements may have used any of our builds. Put on one zero, their energies agreed within 0.13 meV per atom in nine of ten, but about one magnetic run in fifty ended in another state."}, "notes": ["A learned potential took the relaxation's first steps, and DFT finished it. No distortion of lower symmetry was looked for, except any that an order of spins or orbitals brings, so the crystal may be unstable against one.", "The values with spin–orbit coupling rest on a further run, with no atom moved. All the others leave it out. In our tests on six compounds, our DFT code and VASP differed by 0.01 eV per atom on average in the coupling's effect on the formation energy.", "The hull is built from a list of measured and predicted phases of these elements, in the same method. Most of those were relaxed by a learned potential and then loosely by DFT, which in a few left the potential's cell as it was.", "In our tests the cohesive energies of 22 transition metals missed by 0.4 eV per atom on average, and a compound carries its elements' errors in proportion.", "The states at the Fermi level are averaged over about 0.1 eV.", "A label such as Ir1 counts that element's sites, in the structure's order.", "Our list of phases has no other structure of this formula, so none was compared."], "structure": {"cell": {"a": 4.273, "c": 10.215}, "sites": [["Sr", "2g", 0, 0.5, 0.2554], ["Ir", "1a", 0, 0, 0], ["Ir", "1b", 0.5, 0.5, 0], ["Ir", "2g", 0, 0.5, 0.6227], ["Ge", "1c", 0.5, 0.5, 0.5], ["As", "1d", 0, 0, 0.5], ["As", "2g", 0, 0.5, 0.8649]], "relaxed_in": "r²SCAN", "before_relaxation": {"source": "a calculated one from the Alexandria database", "space_group": "P-4m2", "cell": {"a": 4.308, "c": 10.32}, "sites": [["Sr", "2g", 0, 0.5, 0.2558], ["Ir", "1a", 0, 0, 0], ["Ir", "1b", 0.5, 0.5, 0], ["Ir", "2g", 0, 0.5, 0.6228], ["Ge", "1c", 0.5, 0.5, 0.5], ["As", "1d", 0, 0, 0.5], ["As", "2g", 0, 0.5, 0.8649]]}}, "values": {"formation_energy_eV_per_atom": -0.655, "energy_above_hull_meV_per_atom": 69, "cohesive_energy_eV_per_atom": 5.11, "band_gap_eV": 0.0, "states_at_fermi_level_per_eV_per_atom": 0.32, "unenhanced_sommerfeld_coefficient_mJ_per_K2_per_mol_of_atoms": 0.76, "density_g_per_cm3": 11.05, "volume_Å3_per_atom": 18.65, "magnetic_order": "none", "formation_energy_with_spin_orbit_eV_per_atom": -0.641, "band_gap_with_spin_orbit_eV": 0.0, "states_at_fermi_level_with_spin_orbit_per_eV_per_atom": 0.35, "dimensions_of_bonding": 3, "is_polar": false, "nearest_neighbours_Å": {"Ir–As": 2.47, "Ir–Ge": 2.48, "Sr–As": 3.26}, "neighbours": {"Sr": "6 As (4 at 3.26 and 2 at 3.29 Å), 4 Ir at 3.27 Å and 2 Ge at 3.29 Å [SrAs₆ trigonal prism; 1 more As at 3.99 Å]", "Ir1 and Ir2": "4 As at 2.54 Å and 4 Ir at 3.02 Å [IrAs₄ tetrahedron, angles 107 to 114°]", "Ir3": "3 As (1 at 2.47 and 2 at 2.48 Å) and 2 Ge at 2.48 Å [IrAs₃, flat, with angles of 119 and 120°]", "Ge": "4 Ir at 2.48 Å, 4 As at 3.02 Å and 4 Sr at 3.29 Å", "As1": "4 Ir at 2.48 Å, 4 Ge at 3.02 Å and 4 Sr at 3.29 Å", "As2": "5 Ir (1 at 2.47 and 4 at 2.54 Å) and 4 Sr at 3.26 Å"}, "lowest_mixture_of_other_formulas": [{"formula": "SrIr2As2", "space_group": "P3_221", "share_of_atoms": 0.75, "formation_energy_eV_per_atom": -0.725, "structure_is_by_analogy": true}, {"formula": "SrIr2Ge2", "space_group": "I4/mmm", "share_of_atoms": 0.25, "formation_energy_eV_per_atom": -0.721, "structure_is_from": "the Materials Project"}], "energy_above_that_mixture_meV_per_atom": 69}, "notes_on_the_results": {"notes": ["Through its 6 As, Sr shares faces with 2 Sr, edges with 2 Sr, 9 Ir and 2 Ge, and corners with 8 Sr (Sr–As–Sr 125 to 136°), 10 Ir and 4 Ge. Through their 4 As, Ir1 and Ir2 each share edges with 4 Sr and 4 Ir, and corners with 8 Sr and 8 Ir (Ir–As–Ir 114 to 123°). Through its 3 As, Ir3 shares edges with 5 Sr and 2 Ge, and corners with 2 Sr, 10 Ir (Ir–As–Ir 105 to 123°) and 4 Ge. Through its 4 As, Ge shares edges with 4 Sr, 4 Ir and 4 Ge, and corners with 8 Sr, 8 Ir and 4 Ge (Ge–As–Ge 180°).", "The formation energy is relative to fcc Sr (ferromagnetic in r²SCAN, unlike the real metal; the moments lower that metal by about 8 meV per Sr atom), fcc Ir, diamond Ge and black As (not its usual form).", "No lower state came from starting with parallel spins."]}, "run_times": {"relaxation_and_ground_state": ["The learned potential PET-MAD, first guess at the structure, which DFT may not use (10 atoms): 16 s on 4 vCPUs (AMD EPYC).", "Our DFT code, r²SCAN single point, 5 runs (10 atoms): from 12 s (192 k-points, light settings) to 32 s (486 k-points) on 4 vCPUs (AMD EPYC), summing to 1.8 min.", "Our DFT code, r²SCAN relaxation (10 atoms, 196 k-points, 7 steps): 38 s on 4 vCPUs (AMD EPYC).", "Our DFT code, r²SCAN single point with band energies (10 atoms, 256 k-points, bands at 126 k-points): 17 s on 16 vCPUs (AMD EPYC).", "Our DFT code, r²SCAN single point with density of states (10 atoms, 147 k-points, 1,176-point k-mesh for the density of states): 38 s on 4 vCPUs (AMD EPYC).", "Our DFT code, r²SCAN+SOC single point with density of states (10 atoms, 147 k-points, 1,176-point k-mesh for the density of states): 35 s on 16 vCPUs (AMD EPYC).", "Together these used 27 vCPU-minutes."]}}